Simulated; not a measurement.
{"formula": "AgSc2S4", "space_group": "Fd-3m", "property": "relaxed structure and formation energy", "method": {"name": "r²SCAN", "program": "dft", "known_error": "On compounds other than oxides and halides in our tests, it missed measured formation enthalpies by 0.06 eV per atom and volumes by 1.6% on average. Its competing phases and elements may have used any of our builds. Put on one zero, their energies agreed within 0.13 meV per atom in nine of ten, but about one magnetic run in fifty ended in another state."}, "notes": ["A learned potential took the relaxation's first steps, and DFT finished it. No distortion of lower symmetry was looked for, except any that an order of spins or orbitals brings, so the crystal may be unstable against one.", "The hull is built from a list of measured and predicted phases of these elements, in the same method. Most of those were relaxed by a learned potential and then loosely by DFT, which in a few left the potential's cell as it was.", "In our tests the cohesive energies of 22 transition metals missed by 0.4 eV per atom on average, and a compound carries its elements' errors in proportion.", "The states at the Fermi level are averaged over about 0.1 eV.", "The formation energy is relative to fcc Ag, hcp Sc (ferromagnetic in r²SCAN, unlike the real metal; the moments lower that metal by about 40 meV per Sc atom) and orthorhombic S₈.", "Our list of phases has no other structure of this formula, so none was compared."], "values": {"formation_energy_eV_per_atom": -1.527, "energy_above_hull_meV_per_atom": 75, "cohesive_energy_eV_per_atom": 4.78, "band_gap_eV": 0.0, "states_at_fermi_level_per_eV_per_atom": 0.41, "unenhanced_sommerfeld_coefficient_mJ_per_K2_per_mol_of_atoms": 0.97, "density_g_per_cm3": 3.56, "volume_Å3_per_atom": 21.75, "magnetic_order": "none", "dimensions_of_bonding": 3, "is_polar": false, "nearest_neighbours_Å": {"Ag–S": 2.49, "Sc–S": 2.57}, "neighbours": {"Ag": "4 S at 2.49 Å [AgS₄ tetrahedron]", "Sc": "6 S at 2.57 Å [ScS₆ octahedron, angles 85 to 95°]", "S": "1 Ag at 2.49 Å and 3 Sc at 2.57 Å"}, "shortest_distances_of_other_pairs_Å": {"Sc–Sc": 3.78}, "lowest_mixture_of_other_formulas": [{"formula": "Sc2S3", "space_group": "Fddd", "share_of_atoms": 0.476, "formation_energy_eV_per_atom": -2.197, "structure_is_from": "the Materials Project"}, {"formula": "AgScS2", "space_group": "R3m", "share_of_atoms": 0.381, "formation_energy_eV_per_atom": -1.428, "structure_is_from": "the Materials Project"}, {"formula": "AgS2", "space_group": "Pa-3", "share_of_atoms": 0.143, "formation_energy_eV_per_atom": -0.08, "structure_is_by_analogy": true}], "energy_above_that_mixture_meV_per_atom": 75}, "structure": {"origin_choice": 2, "cell": {"a": 10.68}, "sites": [["Ag", "8a", 0.125, 0.125, 0.125], ["Sc", "16d", 0.5, 0.5, 0.5], ["S", "32e", 0.2594, 0.2594, 0.2594]], "relaxed_in": "r²SCAN", "before_relaxation": {"source": "a calculated one from the Alexandria database", "space_group": "Fd-3m", "origin_choice": 2, "cell": {"a": 10.723}, "sites": [["Ag", "8a", 0.125, 0.125, 0.125], ["Sc", "16d", 0.5, 0.5, 0.5], ["S", "32e", 0.2598, 0.2598, 0.2598]]}}, "notes_on_the_results": {"notes": ["Through its 4 S, Ag shares corners with 12 Sc. Through its 6 S, Sc shares edges with 6 Sc, and corners with 6 Ag.", "No lower state came from starting with parallel or opposed spins."]}, "run_times": {"relaxation_and_ground_state": ["The learned potential PET-MAD, first guess at the structure, which DFT may not use (14 atoms): 12 s on 4 vCPUs (AMD EPYC).", "r²SCAN single point, 8 runs (14 atoms): from 7 s (5×5×5 k-mesh, light settings) to 15 s (5×5×5 k-mesh, spin-polarised, light settings) on 4 vCPUs (AMD EPYC), summing to 84 s.", "r²SCAN single point (28 atoms, 64 k-points, spin-polarised, light settings): 10 s on 16 vCPUs (AMD EPYC).", "r²SCAN relaxation (14 atoms, 5×5×5 k-mesh, 3 steps): 12 s on 4 vCPUs (AMD EPYC).", "r²SCAN single point with band energies (14 atoms, 6×6×6 k-mesh, bands at 47 k-points): 7 s on 16 vCPUs (AMD EPYC).", "Together these used 12 vCPU-minutes."]}}